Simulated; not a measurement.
{"formula": "BiRuSe", "space_group": "P2_1/c", "property": "point defect", "of": {"defect": "Cl on Se's site"}, "method": {"name": "DD-RSH-CAM supercell at one k-point, with the atoms held where r²SCAN left them after a search in PBEsol, and corrected for its size", "program": "VASP 6.6.1, with our DFT code for the band gap and the permittivities, and pydefect 0.10.1 for the correction", "known_error": "Seventeen donors' levels were 0.19 eV from measured ones on average, but the six deeper than 0.1 eV were 0.4 off and the worst 1.7."}, "notes": ["Charges from +1 to −1 were calculated, in a supercell of 48 atoms whose images lie 9.7 Å apart. There, at one mean-value k-point, away from Γ, VASP relaxed ten defect structures with PBEsol, and then, with r²SCAN, the best at each charge that the defect held. A relaxation stops, often at its first step in the second functional, once it is predicted to gain under 4 meV more in the first or 8 meV in the second, and that gain is counted. One that runs out of steps may have up to 50 meV left. The size correction (after Kumagai and Oba) uses a static permittivity of 35 to 39 by axis.", "Only the nearest neighbours are listed, so longer bonds may be left out.", "The remaining notes are on the crystal's structure and ground state.", "Without spin–orbit coupling, the gap in r²SCAN of a compound of Pb, Bi or Po can be far wider than the real one, as it is in PbTe and Bi₂Te₃."], "caution": "Some of these results are doubtful; see the notes after them.", "values": {"host_band_gap_eV": 0.83, "stable_charges": [1, 0], "further_charges_may_be_stable": true, "transition_levels": [{"charges": "+1/0", "above_valence_band_eV": 0.59, "below_conduction_band_eV": 0.24}]}, "structure": {"cell": {"a": 6.55, "b": 6.444, "c": 6.568, "beta": 113.34}, "sites": [["Bi", "4e", 0.145, 0.1375, 0.3749], ["Ru", "4e", 0.2966, 0.5123, 0.3024], ["Se", "4e", 0.3524, 0.6356, 0.6761]], "relaxed_in": "r²SCAN", "starting_structure": "a calculated one, made by putting other elements into a structure from the Materials Project or the Crystallography Open Database and relaxing it with the learned potential PET-OMat"}, "ground_state": {"method": "r²SCAN", "program": "our DFT code", "energy_above_hull_meV_per_atom": 0, "magnetic_order": "none"}, "notes_on_the_results": {"notes": ["VASP then ran DD-RSH-CAM on two of the defect's structures and on the perfect cell, with the atoms held. Those are the states that were stable in r²SCAN or might become so, and the hybrid hasn't tested any other charge. The valence-band top is the perfect cell's highest level, moved by r²SCAN's step from its k-point to the true top, and the gap of 0.8 eV is DD-RSH-CAM's by our DFT code. These values leave out spin–orbit coupling, which narrows the ground state's gap by 0.05 eV. DD-RSH-CAM's share of exact exchange falls from 100% at short range to 4% at long range, which is the inverse of the crystal's electronic permittivity, and is half way between at 0.4 Å. Where a band edge is made of d levels whose shell isn't full, DD-RSH-CAM's gap can be far too wide: by 1 to 3 eV in the monoxides from MnO to NiO (Liu et al., 2020, J. Phys.: Condens. Matter 32, 015502). In our tests it is 0.7 eV too wide in TiO₂, whose shell is empty, and in LiCoO₂, whose cobalt has no moment, it is 6.5 eV where HSE06 gives 4.2.", "As the Fermi level rises through the gap, the defect's charge goes from +1 to 0. (+1/0) lies 0.59 eV above the valence-band top and 0.24 eV below the conduction-band bottom. No negative state was found to be stable in the gap.", "Counting from the valence-band top, the study from r²SCAN's energies, in HSE06's gap of 0.9 eV, has (+1/0) shallow, under 0.01 eV from the conduction-band bottom by a hydrogen-like model.", "At a charge of +1, it has 3 Ru at 2.39 to 2.52 Å and 1 Bi at 2.99 Å, where Se had 3 Ru at 2.44 to 2.49 Å and 1 Bi at 2.84 Å. At a charge of 0, with one unpaired electron and 60% of the atoms' spin on two Ru, it has 3 Ru at 2.40 to 2.52 Å and 1 Bi at 2.99 Å, where Se had 3 Ru at 2.44 to 2.49 Å and 1 Bi at 2.84 Å.", "At a charge of 0, DD-RSH-CAM leaves a force of 1.3 eV/Å, net of any in the perfect cell, on an atom, so that state might gain up to some tenths of an eV by relaxing.", "At a charge of −1 the extra electrons spread widely from each of the search's usual starting structures that settled in PBEsol, whose conduction band lies too low. So four distorted starting structures were relaxed again at a k-point where that band lies 0.40 eV higher. None gave a settled structure with those electrons localised in the gap. A DX centre isn't ruled out."]}, "run_times": {"this_property": ["Our DFT code, r²SCAN DFPT permittivity and Born charges with their ground state (12 atoms, 150 k-points, further k-points of its own for the field's response): 2.4 min on 16 vCPUs (AMD EPYC).", "Our DFT code, RPA@r²SCAN dielectric matrix at one q-point with its ground state (12 atoms, 4 k-points, 1,062 empty bands, 150 eV screening cutoff): 36 s on 16 vCPUs (AMD EPYC).", "Our DFT code, DD-RSH-CAM single point, 2 runs (12 atoms, 64 k-points): 3.7 to 3.8 min each on 16 vCPUs (AMD EPYC).", "Our DFT code, DD-RSH-CAM's screened stand-in single point with band energies (12 atoms, 64 k-points, bands at 6 k-points): 4.7 min on 16 vCPUs (AMD EPYC).", "Our DFT code, r²SCAN single point (12 atoms, 40 k-points): 11 s on 4 vCPUs (AMD EPYC).", "Our DFT code, HSE06 single point with band energies (12 atoms, 64 k-points, bands at 6 k-points): 3.3 min on 16 vCPUs (AMD EPYC).", "Our DFT code, HSE06 single point (12 atoms, 64 k-points): 2.4 min on 16 vCPUs (AMD EPYC).", "Our DFT code, r²SCAN single point with band energies (12 atoms, 80 k-points, bands at 4 k-points): 16 s on 4 vCPUs (AMD EPYC).", "Our DFT code, r²SCAN DFPT Γ-point phonons, permittivity and Born charges with their ground state (12 atoms, 150 k-points, further k-points of its own for the field's response): 4.4 min on 16 vCPUs (AMD EPYC).", "pydefect, finite-size charge corrections, 10 runs: 2 to 3 s each on 4 vCPUs (AMD EPYC), summing to 21 s.", "Its runs, timed or not, include those on the perfect crystal, and the semilocal search for the defect's structures."]}}